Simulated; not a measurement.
{"formula": "C22H28CoN2O10", "space_group": "P-1", "property": "magnetic ground state among collinear orders", "method": {"name": "r²SCAN+rVV10", "program": "dft", "known_error": "On insulators without a U in our tests, it told rightly whether a magnet has a net moment or is an antiferromagnet in 124 of 135, missed measured ordered moments by 0.4 μB on average, and gave an order to 9 of 22 that really have none. Its competing phases and elements may have used any of our builds. Put on one zero, their energies agreed within 0.13 meV per atom in nine of ten, but about one magnetic run in fifty ended in another state."}, "notes": ["The moments are spins alone, and a site's is that within a sphere whose radius is about 0.4 of its atom's shortest bond.", "A label such as O2 counts that element's sites, in the structure's order.", "Without a U, the gap in r²SCAN+rVV10 of a compound with moments on an open d shell can be several times too narrow."], "caution": "Some of these results are doubtful; see the notes after them.", "structure": {"cell": {"a": 6.943, "b": 8.822, "c": 10.619, "alpha": 75.82, "beta": 73.65, "gamma": 68.79}, "sites": [["N", "2i", 0.1025, 0.2202, 0.9336], ["H", "2i", 0.022, 0.9173, 0.3833], ["H", "2i", 0.1295, 0.2622, 0.4268], ["H", "2i", 0.1253, 0.7272, 0.7013], ["H", "2i", 0.1714, 0.7335, 0.2104], ["H", "2i", 0.196, -0.0178, 0.54], ["H", "2i", 0.1892, 0.9422, 0.7608], ["H", "2i", 0.2771, 0.4914, 0.3809], ["H", "2i", 0.3376, 0.5785, 0.8697], ["H", "2i", 0.3443, 0.9464, 0.3196], ["H", "2i", 0.3664, 0.9013, 0.8401], ["H", "2i", 0.3896, 0.2532, 0.5836], ["H", "2i", 0.4447, 0.3248, 0.0386], ["H", "2i", 0.4146, 0.6531, 0.5121], ["H", "2i", 0.5101, 0.3393, 0.6633], ["Co", "1a", 0, 0, 0], ["C", "2i", 0.0431, 0.3555, 0.8407], ["C", "2i", 0.0623, 0.6262, 0.718], ["C", "2i", 0.0805, 0.3673, 0.3515], ["C", "2i", 0.1061, 0.6336, 0.2309], ["C", "2i", 0.1279, 0.4883, 0.8149], ["C", "2i", 0.1646, 0.498, 0.3251], ["C", "2i", 0.2415, 0.2149, 0.9998], ["C", "2i", 0.2755, 0.4768, 0.8875], ["C", "2i", 0.293, 0.066, 0.1038], ["C", "2i", 0.3332, 0.3395, 0.9796], ["C", "2i", 0.4628, 0.727, 0.4178], ["O", "2i", 0.1287, 0.0413, 0.6164], ["O", "2i", 0.2139, 0.955, 0.1118], ["O", "2i", 0.2304, 0.8856, 0.8471], ["O", "2i", 0.2969, 0.8794, 0.4054], ["O", "2i", 0.4076, 0.059, 0.1793]], "relaxed_in": "r²SCAN+rVV10", "starting_structure": "a measured one from the Crystallography Open Database"}, "values": {"magnetic_order": "ferromagnetic", "kind_of_order_is_decided_in_this_method": false, "net_moment_μB_per_formula_unit": 3.0, "magnetisation_T": 0.061, "site_moments_μB": {"N": 0.03, "Co": 2.58, "O2": 0.04}, "list_of_orders": [{"order": "spins opposed in all of the Co–Co pairs at 6.94 Å, all at 8.82 Å and none at 10.62 Å", "energy_meV_per_magnetic_atom": -0.1}, {"order": "spins opposed in all of the Co–Co pairs at 6.94 Å, all at 8.82 Å and all at 10.62 Å", "energy_meV_per_magnetic_atom": -0.1}, {"order": "spins opposed in all of the Co–Co pairs at 6.94 Å, none at 8.82 Å and all at 10.62 Å", "energy_meV_per_magnetic_atom": -0.1}, {"order": "spins opposed in all of the Co–Co pairs at 6.94 Å, none at 8.82 Å and none at 10.62 Å", "energy_meV_per_magnetic_atom": -0.1}, {"order": "parallel spins", "energy_meV_per_magnetic_atom": 0}]}, "ground_state": {"method": "r²SCAN+rVV10", "program": "dft", "energy_above_hull_meV_per_atom": 142}, "notes_on_the_results": {"notes": ["By their coarse meshes of k-points, the list's energies can be several meV off.", "The lowest orders that were compared lie within 1 meV per magnetic atom of each other, so in this method the crystal would order only below about 10 K, if at all, unless other pairs of spins couple more strongly.", "Its volume ends 8% smaller than in the measured structure from which it began. The calculation leaves out thermal and zero-point expansion.", "The magnetic order is undecided, since the lowest states are too close to rank with confidence. One of them has opposed spins and no net moment, and the values are for another.", "No state is clearly lower than this one, of those found from nine collinear starts. The list's distances and energies, per Co, are from rougher runs with fewer k-points, on the structure relaxed from parallel spins. With the full k-points, and relaxed only where that promised a gain, the best other state lies 0.1 meV per Co lower. That is so slight that parallel spins are shown by convention. The list leaves out further states, from 0.0 up.", "Other spin states of Co were relaxed from the one that is given, of a net 3 μB per Co, with any net moment held. They kept its symmetry, so another distortion could lower them. The state of 1 μB lies 314 meV per Co higher."]}}